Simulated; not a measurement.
{"formula": "Ba7Pd2Ag2", "space_group": "Imm2", "property": "Bader charges", "method": {"name": "r²SCAN, with Bader's analysis of the density", "program": "our DFT code", "known_error": "In our tests on over 100 crystals, our DFT code's and VASP's mean charges of an element differed by 0.01 e in the median, and by about 0.3 e at most, in perchlorates, where our DFT code's match a calculation with all the electrons."}, "notes": ["Sites are numbered by element in the order of the structure's list, and are given only where an element's atoms differ by 0.05 e or more.", "A Bader charge is not an oxidation state: in a salt it's usually smaller, and in an alloy it also counts how the atoms share the space.", "Our own script averages the atoms' charges, and gives any maximum of the density on a bond between two like atoms of a non-metal or metalloid to those atoms.", "Electrons between the atoms, as in an electride, count as an atom's unless the density has a maximum there."], "caution": "The crystal's structure or ground state is in some doubt; see the notes after the results.", "values": {"mean_charges_e": {"Ba": 0.91, "Pd": -1.8, "Ag": -1.39}, "charges_of_unlike_sites_e": {"Ba1": 0.77, "Ba2": 1.0, "Ba3": 0.84, "Ba4": 0.97, "Ag1": -1.35, "Ag2": -1.44}, "mean_basin_volumes_Å3": {"Ba": 36.5, "Pd": 45.1, "Ag": 47.0}}, "structure": {"cell": {"a": 4.623, "b": 17.487, "c": 10.877}, "sites": [["Ba", "2a", 0, 0, 0], ["Ba", "4d", 0, 0.1183, 0.4036], ["Ba", "4d", 0, 0.3129, 0.6089], ["Ba", "4d", 0, 0.3617, 0.245], ["Pd", "4d", 0, 0.241, 0.9098], ["Ag", "2a", 0, 0, 0.6643], ["Ag", "2b", 0, 0.5, 0.7346]], "relaxed_in": "r²SCAN", "starting_structure": "a calculated one from the Alexandria database"}, "ground_state": {"method": "r²SCAN", "program": "our DFT code", "energy_above_hull_meV_per_atom": 65, "magnetic_order": "ferromagnetic", "kind_of_order_is_decided_in_this_method": false}, "notes_on_the_results": {"notes": ["The remaining notes are on the crystal's structure and ground state.", "The magnetic order is undecided, since the lowest states are too close to rank with confidence. DFT often gives a metal weak moments that the real one lacks, so this one's may not be real."]}, "run_times": {"this_property": ["Our DFT code, r²SCAN single point with Bader charges, 2 runs (11 atoms, 225 k-points, spin-polarised): 2.4 to 11 min each on 16 vCPUs (AMD EPYC)."]}}